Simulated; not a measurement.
{"material": "amorphous SiO₂/largely crystalline HfO₂ with an oxide layer of 75% Ce and 25% Ga", "family": "dipole layers between amorphous silica and largely crystalline hafnia", "design": {"dopant": "Ce", "codopant": "Ga", "share": 25}, "added_cations_1e14_per_cm2": {"Ce": 5.44, "Ga": 1.81}, "method": "Learned potentials made this structure. NEP89 quenched the two films, and PET-MAD relaxed them, and then, with every mass set to 25 u, melted the middle of the stack at 5000 K, held it at 3200 K for 4.5 ps, cooled it to 1400 K in 9 ps and then to 100 K, and relaxed it. r²SCAN at 500 eV (PAW, Γ point, dipole correction) then relaxed it for up to 12 steps, towards 0.12 eV/Å. Atoms tagged 0 stayed where the potentials put them, and those tagged 2 moved as one body. The undoped stacks' and crystalline oxides' values were calculated beforehand in the DFT code, with the same PAW files. A threshold shift is the vacuum step of a blank, which is the same stack with a layer of HfO₂, less this stack's.", "check_against_measurements": "This method missed its check: for six elements, differences between mean shifts were 0.32 V off, where 0.25 was allowed and predicting no change gives 0.44. That supports a large change's direction, and not its size. The other quantities are unchecked. No measured shift was compared for Ce. No measured shift was compared for Ga.", "limits": "There is no silicon channel, gate metal or fixed charge, and the layer was put at the interface by hand. The potentials have no explicit long-range electrostatics. PET-MAD's energies favour large dipoles more than r²SCAN's do, so it probably exaggerates differences between layers. The slab's free faces can set its gap. The melt's height is fixed by an assumed volume for each oxide, which the added thickness mostly repeats.", "note": "This is one small glass. Its step scatters from glass to glass by 0.6 to 1.2 V, depending on the layer, so only the mean of many is a prediction. A state's shares are as the DFT code divides it among the atoms, and another division would give other shares.", "zero_of_the_shifts": "The blank only adds HfO₂ to HfO₂, which should shift nothing, yet its vacuum step lies 0.26 ± 0.05 V from that of the stack with no layer, for an unknown cause. So the zero of these shifts is unsure by about that much, and those from the blank were mostly more negative than the measured ones.", "threshold_shift_of_all_cells_V": {"mean": -0.463, "standard_error": 0.065, "cells": 123, "mean_from_the_stack_with_no_layer": -0.201}, "r2SCAN": {"vacuum_step_hafnia_less_silica_eV": -0.427, "slab_gap_eV": 0.331, "highest_filled_state_shares": {"Si": 0.0, "O": 0.96, "Hf": 0.04, "Ce": 0.0, "Ga": 0.0}, "lowest_empty_state_shares": {"Si": 0.0, "O": 0.03, "Hf": 0.0, "Ce": 0.97, "Ga": 0.0}, "threshold_shift_V": -1.173, "largest_force_left_eV_per_angstrom": 0.087, "dopants": {"Ce": {"effective_coordination_number": 4.77, "oxygen_bond_angstrom": 2.217, "share_of_its_oxygens_on_Si": 0.54, "share_of_its_oxygens_on_Hf": 0.5}, "Ga": {"effective_coordination_number": 4.72, "oxygen_bond_angstrom": 1.927, "share_of_its_oxygens_on_Si": 0.3, "share_of_its_oxygens_on_Hf": 0.7}}, "Si_O_Si_bridges": 38, "oxygens_on_one_Si": 20, "O_O_bonds": 0}, "structure_from_the_learned_potentials": {"cell_angstrom": [10.5, 10.5, 29.0], "elements": "Si Si Si Si O Si O O O O O O O O Si O Si O O O O Si Si O Si O Si Si O Si O Si O O Si O O Si Si O Si O O O Si O Si O O O O O O O O Si O O O Si O O O O O O Si O O O Si O O O O Hf Hf Hf O O Hf O Hf O Hf O O Hf O O Hf Hf O O Hf Hf O O Hf Hf O O O O Hf O O Hf O Hf O O Hf O O O O O O O Hf O O O O Hf Hf O O O O O Hf Hf O O O O O O O O Hf Hf O O O Ce O O Ga O O Ce Ga O O O O Ce Ce O Ce O O O Ce", "tags": "10110101010010101001100110010000001010010001110011011111001011010101111012222222211112211112212111111122111221212121221211121121221112221212222211111111111111111111111", "positions_angstrom": [[0.703, 10.481, 15.244], [0.029, 0.477, 6.197], [5.687, 2.072, 11.608], [1.307, 1.162, 9.86], [0.359, 4.674, 5.558], [9.443, 2.723, 11.072], [9.82, 3.483, 7.58], [7.237, 5.687, 13.764], [0.684, 6.24, 7.767], [7.062, 9.323, 11.646], [0.181, 1.954, 5.545], [3.672, 9.9, 7.849], [0.531, 5.368, 10.184], [10.15, 7.222, 5.568], [4.423, 4.031, 9.446], [7.643, 7.976, 5.646], [10.223, 6.331, 9.143], [6.54, 6.491, 7.444], [8.519, 3.264, 5.277], [5.483, 10.226, 9.638], [1.04, 8.69, 12.16], [5.299, 6.483, 8.456], [2.772, 0.63, 7.247], [6.829, 0.269, 14.366], [6.935, 10.319, 10.36], [7.267, 3.893, 7.499], [9.726, 9.904, 8.718], [1.983, 5.176, 10.797], [4.418, 3.445, 7.948], [9.18, 8.419, 6.073], [9.658, 9.838, 5.397], [4.358, 3.107, 6.378], [4.987, 6.878, 5.366], [2.139, 1.494, 8.476], [10.362, 3.991, 13.655], [1.559, 10.446, 6.405], [9.91, 7.664, 10.042], [0.732, 6.16, 6.137], [6.57, 6.749, 5.856], [5.131, 7.89, 9.151], [3.713, 6.039, 6.028], [9.44, 8.628, 7.692], [3.912, 6.239, 7.632], [4.733, 2.98, 10.633], [4.28, 9.251, 9.211], [2.461, 6.605, 11.528], [8.556, 4.02, 8.454], [9.779, 0.637, 7.641], [6.834, 1.368, 10.739], [9.654, 3.929, 12.166], [2.232, 6.563, 5.636], [0.268, 2.347, 10.196], [5.475, 5.276, 9.521], [0.772, 1.035, 16.444], [8.441, 3.256, 9.88], [7.653, 6.894, 14.73], [7.074, 5.351, 5.206], [8.817, 5.601, 8.777], [1.087, 8.952, 15.743], [9.993, 3.36, 5.968], [2.143, 4.19, 12.053], [2.275, 1.051, 11.128], [3.708, 4.437, 5.68], [0.492, 10.208, 9.681], [3.584, 1.677, 6.289], [0.706, 2.584, 13.756], [7.146, 3.866, 5.874], [2.952, 4.647, 9.647], [3.071, 8.932, 10.25], [8.345, 10.048, 9.59], [2.507, 8.266, 11.618], [5.812, 2.971, 5.644], [8.087, 2.91, 19.968], [0.938, 6.739, 23.741], [7.942, 6.738, 23.734], [4.441, 0.12, 22.264], [6.19, 2.784, 23.364], [7.941, 0.122, 22.265], [6.191, 4.255, 21.971], [9.693, 6.783, 21.778], [9.69, 2.784, 23.371], [7.605, 0.03, 20.047], [8.107, 6.458, 18.349], [9.354, 4.761, 17.966], [4.42, 0.964, 18.521], [6.192, 6.782, 21.778], [9.692, 4.255, 21.98], [5.018, 8.282, 16.82], [6.738, 4.824, 17.926], [10.35, 2.335, 19.043], [1.095, 0.904, 18.392], [7.941, 5.37, 22.261], [7.937, 3.932, 23.791], [4.278, 9.44, 15.299], [0.941, 5.372, 22.267], [2.757, 5.442, 13.683], [8.224, 6.226, 16.103], [5.613, 9.9, 17.879], [2.866, 8.797, 19.656], [6.348, 3.986, 19.664], [4.515, 4.823, 20.097], [2.627, 6.974, 15.035], [2.688, 1.535, 21.782], [2.69, 9.508, 21.98], [5.738, 4.41, 13.824], [0.735, 4.876, 20.161], [2.772, 2.218, 18.581], [0.939, 0.122, 22.267], [6.193, 1.532, 21.781], [6.293, 8.892, 19.734], [2.687, 6.786, 21.783], [2.778, 10.19, 18.147], [4.441, 5.37, 22.262], [8.117, 7.982, 19.861], [4.442, 6.737, 23.737], [4.576, 8.004, 20.102], [9.69, 9.506, 21.975], [4.442, 3.929, 23.79], [4.463, 0.023, 20.182], [6.192, 9.504, 21.974], [8.448, 1.359, 18.763], [9.765, 10.298, 18.409], [3.655, 3.687, 14.165], [0.94, 1.489, 23.742], [8.223, 2.049, 16.9], [10.003, 8.71, 19.643], [2.691, 2.784, 23.367], [6.371, 3.602, 15.475], [7.939, 9.18, 23.792], [0.938, 9.182, 23.792], [1.252, 7.672, 19.373], [1.077, 10.163, 20.149], [8.027, 4.021, 16.483], [2.69, 8.034, 23.368], [4.441, 9.179, 23.791], [0.941, 3.932, 23.794], [2.056, 5.146, 17.5], [7.941, 1.489, 23.741], [1.999, 0.15, 14.22], [4.44, 1.487, 23.736], [2.691, 4.256, 21.978], [9.69, 1.535, 21.784], [6.191, 8.032, 23.364], [9.69, 8.033, 23.364], [6.508, 3.021, 12.628], [6.394, 7.519, 18.077], [4.779, 1.038, 12.48], [2.633, 1.982, 13.008], [9.754, 7.586, 17.934], [9.058, 1.423, 11.996], [9.611, 4.028, 19.702], [6.305, 7.784, 15.175], [0.662, 5.311, 14.048], [9.439, 8.714, 11.993], [2.652, 8.813, 14.596], [9.153, 3.692, 14.748], [8.551, 7.888, 13.761], [9.811, 10.49, 14.415], [5.832, 2.302, 18.722], [5.654, 9.367, 13.514], [2.571, 4.272, 19.353], [7.963, 5.355, 20.141], [8.416, 1.6, 14.124], [4.584, 5.937, 13.224], [3.5, 8.663, 12.843], [3.337, 7.72, 17.698], [1.27, 6.953, 17.02]]}, "structure_after_r2SCAN": {"cell_angstrom": [10.5, 10.5, 29.0], "elements": "Si Si Si Si O Si O O O O O O O O Si O Si O O O O Si Si O Si O Si Si O Si O Si O O Si O O Si Si O Si O O O Si O Si O O O O O O O O Si O O O Si O O O O O O Si O O O Si O O O O Hf Hf Hf O O Hf O Hf O Hf O O Hf O O Hf Hf O O Hf Hf O O Hf Hf O O O O Hf O O Hf O Hf O O Hf O O O O O O O Hf O O O O Hf Hf O O O O O Hf Hf O O O O O O O O Hf Hf O O O Ce O O Ga O O Ce Ga O O O O Ce Ce O Ce O O O Ce", "tags": "10110101010010101001100110010000001010010001110011011111001011010101111012222222211112211112212111111122111221212121221211121121221112221212222211111111111111111111111", "positions_angstrom": [[1.078, 10.682, 15.248], [0.029, 0.477, 6.197], [5.773, 2.226, 11.615], [1.341, 1.187, 9.87], [0.359, 4.674, 5.558], [9.487, 2.685, 11.025], [9.82, 3.483, 7.58], [7.398, 6.022, 13.667], [0.684, 6.24, 7.767], [7.101, 9.401, 11.611], [0.181, 1.954, 5.545], [3.672, 9.9, 7.849], [0.566, 5.483, 10.221], [10.15, 7.222, 5.568], [4.414, 4.053, 9.43], [7.643, 7.976, 5.646], [10.223, 6.36, 9.135], [6.54, 6.491, 7.444], [8.519, 3.264, 5.277], [5.516, 10.276, 9.599], [1.133, 8.746, 12.111], [5.299, 6.483, 8.456], [2.772, 0.63, 7.247], [7.09, 0.541, 14.243], [6.946, 10.398, 10.337], [7.267, 3.893, 7.499], [9.726, 9.904, 8.718], [2.038, 5.255, 10.777], [4.418, 3.445, 7.948], [9.18, 8.419, 6.073], [9.658, 9.838, 5.397], [4.358, 3.107, 6.378], [4.987, 6.878, 5.366], [2.139, 1.494, 8.476], [10.475, 4.174, 13.465], [1.559, 10.446, 6.405], [9.92, 7.749, 9.984], [0.732, 6.16, 6.137], [6.57, 6.749, 5.856], [5.157, 7.908, 9.138], [3.713, 6.039, 6.028], [9.44, 8.628, 7.692], [3.912, 6.239, 7.632], [4.73, 3.004, 10.621], [4.322, 9.276, 9.19], [2.589, 6.67, 11.486], [8.556, 4.02, 8.454], [9.779, 0.637, 7.641], [6.871, 1.434, 10.761], [9.689, 3.944, 12.042], [2.232, 6.563, 5.636], [0.325, 2.398, 10.141], [5.477, 5.286, 9.527], [1.372, 1.405, 16.236], [8.455, 3.213, 9.852], [7.898, 7.226, 14.594], [7.074, 5.351, 5.206], [8.817, 5.601, 8.777], [1.498, 9.218, 15.85], [9.993, 3.36, 5.968], [2.281, 4.241, 12.002], [2.312, 1.08, 11.129], [3.708, 4.437, 5.68], [0.467, 10.244, 9.72], [3.584, 1.677, 6.289], [0.753, 2.736, 13.696], [7.146, 3.866, 5.874], [2.946, 4.687, 9.595], [3.113, 8.996, 10.227], [8.353, 10.1, 9.578], [2.615, 8.326, 11.61], [5.812, 2.971, 5.644], [8.787, 3.459, 19.679], [1.603, 7.415, 23.545], [8.606, 7.414, 23.538], [5.106, 0.796, 22.067], [6.855, 3.46, 23.168], [8.605, 0.797, 22.069], [6.855, 4.931, 21.775], [10.357, 7.459, 21.582], [10.354, 3.46, 23.174], [8.292, 0.614, 19.861], [8.635, 6.976, 18.214], [9.922, 5.271, 17.692], [5.071, 1.451, 18.276], [6.856, 7.458, 21.582], [10.356, 4.931, 21.783], [5.466, 8.717, 16.821], [7.256, 5.344, 17.856], [11.057, 2.834, 18.78], [1.769, 1.334, 18.175], [8.606, 6.045, 22.064], [8.601, 4.608, 23.595], [4.496, 9.638, 15.217], [1.606, 6.047, 22.07], [2.915, 5.564, 13.647], [8.6, 6.631, 15.925], [6.236, 10.401, 17.657], [3.43, 9.311, 19.613], [6.974, 4.468, 19.6], [5.142, 5.359, 19.948], [2.739, 7.078, 14.992], [3.352, 2.211, 21.585], [3.354, 10.184, 21.784], [5.94, 4.67, 13.795], [1.396, 5.437, 19.912], [3.395, 2.622, 18.297], [1.603, 0.798, 22.07], [6.857, 2.208, 21.584], [6.902, 9.481, 19.592], [3.351, 7.462, 21.586], [3.44, 10.578, 18.0], [5.105, 6.046, 22.066], [8.682, 8.535, 19.715], [5.107, 7.412, 23.54], [5.195, 8.582, 19.903], [10.354, 10.182, 21.778], [5.106, 4.605, 23.593], [5.151, 0.615, 19.992], [6.856, 10.18, 21.778], [9.157, 1.856, 18.555], [10.405, 10.767, 18.211], [3.844, 3.831, 14.114], [1.605, 2.165, 23.545], [8.699, 2.458, 16.687], [10.563, 9.248, 19.558], [3.355, 3.459, 23.17], [6.622, 4.025, 15.502], [8.604, 9.856, 23.595], [1.602, 9.857, 23.596], [1.79, 8.204, 19.348], [1.705, 10.732, 19.98], [8.357, 4.49, 16.369], [3.354, 8.71, 23.172], [5.106, 9.854, 23.594], [1.605, 4.608, 23.598], [2.759, 5.387, 17.478], [8.605, 2.165, 23.544], [2.197, 0.234, 14.028], [5.104, 2.163, 23.539], [3.355, 4.932, 21.781], [10.354, 2.211, 21.588], [6.856, 8.708, 23.168], [10.354, 8.709, 23.168], [6.571, 3.256, 12.553], [6.946, 8.032, 17.955], [4.889, 1.189, 12.517], [2.742, 2.136, 12.961], [10.318, 8.048, 17.865], [9.207, 1.358, 11.956], [10.304, 4.56, 19.412], [6.594, 8.136, 15.092], [0.8, 5.501, 13.726], [9.577, 9.025, 11.833], [2.886, 8.892, 14.577], [9.275, 4.023, 14.572], [8.779, 8.205, 13.591], [10.081, 10.677, 14.62], [6.36, 2.864, 18.612], [5.785, 9.646, 13.462], [3.256, 4.541, 19.314], [8.606, 5.898, 19.963], [8.762, 1.78, 14.284], [4.719, 6.123, 13.195], [3.637, 8.738, 12.798], [3.819, 8.041, 17.643], [1.759, 7.176, 17.2]]}, "run_times": ["melt and quench of 2 cells with the learned potential PET-MAD, 64 runs (167 atoms): 2,063 to 5,001 s each on 4 vCPUs (AMD EPYC, Intel Xeon).", "r²SCAN relaxation, 128 runs (167 atoms): 434 to 13,799 s each on 16 vCPUs (AMD EPYC, Intel Xeon).", "HSE06 single point, 4 runs (167 atoms): 563 to 1,136 s each on 16 vCPUs (AMD EPYC, Intel Xeon)."]}